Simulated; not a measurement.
{"material": "A free film of wurtzite (P6₃mc) GaN with (10-10) faces, 6 layers of cations thick, at +2% biaxial strain, bare", "series": ["A free film of wurtzite (P6₃mc) GaN with (10-10) faces, 6 layers of cations thick, bare. What changes is the strain.", "A free film of a compound in the phase wurtzite (P6₃mc) with (10-10) faces, 6 layers of cations thick, at +2% biaxial strain, bare. What changes is the compound."], "method": "Plane-wave PAW DFT in VASP 6.6.1, with static nuclei and a 600 eV cutoff, on a neutral periodic film of Ga12N12 with 14 Å of vacuum and a dipole correction. It was cut from the crystal's r²SCAN+rVV10 structure (indexed on a cell of 3.185, 3.185 and 5.188 Å at 90.0°, 90.0° and 120.0°), with a face of 3.248 × 5.292 Å at 90.0°. Energies are on a 3×3 k-mesh that is shifted off Γ. Levels are on a 6×4 one with Γ, which can miss a band's edge, and so are HSE06's energies, as differences from r²SCAN+rVV10's. One-shot HSE06 is HSE06's energy and levels on r²SCAN+rVV10's orbitals, without self-consistency. There is no vibrational energy, substrate or electrode. The learned potential PET-MAD, with an electrostatic term of ours, relaxed 309 arrangements of a face on 2 cuts of the crystal, with the inside held, and then 25 whole films. It also relaxed 1 start made from the forms that like films take at another thickness or strain, in a smaller cell or in a like compound. With steps from PET-MAD, r²SCAN+rVV10 relaxed 3 structures, and this is the lowest that keeps the phase. The others ended +0.01 and +0.02 eV from it. No larger cell was searched, and no other phase unless this film or a like one fell into it. Every atom was free, with no symmetry. The other functionals' values are single points on that structure and on its crystal's. By our own marks, a film keeps its phase if at most a twentieth of its middle layers' bonds break, as few are new, and as vectors they lie within 0.28 Å of the crystal's on average. A bond that moves by over 1.2 Å counts as broken.", "known_errors": ["r²SCAN+rVV10's bare surface energies, as means over Wulff shapes, against 17 measured on oxides, nearly all by calorimetry on powders: 28% off on average (our mark is 25%), and 7 are too large in size; the changes between them are 79% off (mark 50%), and 37 of 49 go the right way. This missed our marks. The measurements disagree too: monoclinic ZrO2 has 3.45 J/m² by its heat of solution (Radha et al., 2009), and 1.93 by that of adsorbing water (Drazin and Castro, 2015).", "r²SCAN+rVV10's shifts of the outer atoms, against 18 from diffraction on TiO2, Al2O3, MgO and ZnO: 64% off on average (our mark is 40%), and 12 are too large in size; 16 of 18 have the right sign. This missed our marks.", "The crystals' ionisation energies in HSE06, one-shot or self-consistent, against 9 from photoemission on oxides and GaN: 7% off on average (our mark is 10%), and 3 are too large in size; the changes between them are 71% off (mark 50%), and 24 of 27 go the right way. This missed our marks.", "A search with twice the effort, from another seed, found a lower form, by over 0.02 J/m², in 0 of 40 bare films that keep their phase. The largest gain was 0.00 J/m², or 0% of their mean surface energy.", "The records give the forms so found, but a film with no such start may have missed as much.", "In PBEsol, Quantum ESPRESSO's energies for each area differ from VASP's by 1.1% on average, in 82 of our bare films.", "On average over the 22 of our bare GaN films that had both, one-shot HSE06 differs from self-consistent HSE06 by 0.2% in the energy for each area, +0.15 eV (+2.4%) in the ionisation energy and -0.00 eV (-0.1%) in the gap."], "thickness_at_the_crystal's_density_nm": 1.63, "r²SCAN+rVV10_phase": "Of the 24 bonds that its middle has as cut, it has broken 0, and it has made 0 new. As vectors they lie 0.03 Å from the crystal's. The coordination there is 4.0. So it keeps its phase.", "energies": {"about": "The film's energy over that of its crystal under the same strain, for the area of its two faces, so it's their mean.", "surface_energy_J_per_m2": {"r²SCAN+rVV10": 1.948, "r²SCAN": 1.731, "PBEsol": 1.633, "LDA": 1.734, "one-shot HSE06": 1.607, "spread_as_percent_of_the_main_value": 18}, "the_compound's_usual_phase": "wurtzite (P6₃mc)", "the_film's_energy_over_that_phase's_crystal_meV_per_cation": {"r²SCAN+rVV10": 372.5, "r²SCAN": 328.4, "PBEsol": 314.8, "LDA": 351.8, "one-shot HSE06": 311.9}, "its_own_crystal's_part_of_that_meV_per_cation": {"r²SCAN+rVV10": 24.2, "r²SCAN": 18.8, "PBEsol": 22.9, "LDA": 41.7, "one-shot HSE06": 24.5}}, "r²SCAN+rVV10_stress": {"about": "The film's stress beyond its crystal's, as the mean of its two faces. It's positive where a face would shrink, and x is along the cell's first axis.", "surface_stress_N_per_m": {"xx": -2.29, "yy": -6.48, "xy": 0.0}, "the_crystal's_own_GPa": {"xx": 6.98, "yy": 8.43, "xy": 0.02}}, "r²SCAN+rVV10_polarisation": {"cations'_mean_shift_against_the_anions_along_x_y_and_the_normal_A": {"in_the_crystal": [0.0, 0.665, 0.0], "in_the_film's_middle": [0.0, 0.668, 0.0]}, "about_that_shift": "The film's is the crystal's, plus the mean change in each middle cation's offset from the centre of the 5 anions that are its nearest in the unstrained crystal.", "that_shift_in_the_middle_along_the_crystal's_as_percent_of_it": 101}, "levels_eV": {"the_top's_vacuum_over_the_bottom's": {"r²SCAN+rVV10": 0.01, "r²SCAN": 0.01, "PBEsol": 0.01, "LDA": 0.01}, "about_the_edges": "Against the vacuum beside each face. The film's own edges are its last filled and first empty levels, wherever in the film they lie. The crystal's edges are those of the bulk, placed by the mean potential at the middle layers' cations, so they leave out surface states and confinement.", "the_film's_own_edges": {"r²SCAN+rVV10": {"top": {"ionisation_energy": 5.91, "electron_affinity": 3.88}, "bottom": {"ionisation_energy": 5.9, "electron_affinity": 3.87}, "gap": 2.03}, "one-shot HSE06": {"top": {"ionisation_energy": 6.46, "electron_affinity": 3.57}, "bottom": {"ionisation_energy": 6.45, "electron_affinity": 3.57}, "gap": 2.89}}, "the_crystal's_edges": {"r²SCAN+rVV10": {"top": {"ionisation_energy": 5.94, "electron_affinity": 4.0}, "bottom": {"ionisation_energy": 5.93, "electron_affinity": 3.99}, "gap": 1.94}, "one-shot HSE06": {"top": {"ionisation_energy": 6.47, "electron_affinity": 3.69}, "bottom": {"ionisation_energy": 6.47, "electron_affinity": 3.68}, "gap": 2.79}}}, "r²SCAN+rVV10_structure": {"about": "Coordinations are Hoppe's effective ones, with their weighted bond lengths. An anion's charge is Bader's, with its hydrogens'. A face's anions are those down to 1.2 Å under its outer layer of cations.", "space_group_within_0.05_A": "Pmc2_1", "its_cut_leaves_two_like_faces": true, "the_crystal": {"coordination": 4.0, "bond_A": 1.967, "bader_charge_e": 1.61, "anions": ["2 N on 4 cations at 1.97 Å, -1.61 e"]}, "layers_of_cations_from_the_top": {"coordination": [3.4, 4.0, 4.0, 4.0, 4.0, 3.4], "bond_A": [1.9, 1.956, 1.967, 1.967, 1.956, 1.9], "bader_charge_e": [1.59, 1.62, 1.61, 1.61, 1.62, 1.59]}, "spacings_between_them_A": [2.666, 2.69, 2.712, 2.69, 2.668], "their_changes_from_the_crystal's_percent": [-2.1, -1.3, -0.5, -1.3, -2.1], "each_face's_anions_and_any_foreign_ones_inside": {"top": ["1 N on 3 cations at 1.86 Å, -1.56 e", "1 N on 4 cations at 1.95 Å, -1.60 e"], "bottom": ["1 N on 3 cations at 1.86 Å, -1.56 e", "1 N on 4 cations at 1.95 Å, -1.60 e"]}, "cell_A": [[3.248, 0.0, 0.0], [0.0, 5.292, 0.0], [0.0, 0.0, 28.4]], "fractional_positions": {"N": "0.9956 0.9915 0.7529; 0.4957 0.4922 0.7273; 0.4961 0.8757 0.6574; 0.9962 0.3725 0.6286; 0.9964 0.8753 0.5630; 0.4964 0.3749 0.5327; 0.4964 0.8750 0.4673; 0.9964 0.3754 0.4370; 0.9961 0.8728 0.3714; 0.4961 0.3760 0.3426; 0.4957 0.9927 0.2727; 0.9957 0.4920 0.2471", "Ga": "0.9956 0.3299 0.7436; 0.4955 0.8655 0.7291; 0.4962 0.5085 0.6563; 0.9962 0.9992 0.6286; 0.9965 0.5020 0.5632; 0.4965 0.0002 0.5322; 0.4965 0.5002 0.4677; 0.9965 0.0021 0.4367; 0.9962 0.4994 0.3714; 0.4962 0.0088 0.3437; 0.4956 0.3659 0.2709; 0.9956 0.8304 0.2563"}}, "run_times": ["a crystal's r²SCAN+rVV10 relaxation in VASP, with steps from PET-MAD, 2 runs (4 atoms): 316 to 391 s each on 8 vCPUs (AMD EPYC).", "a search of the faces with the learned potential PET-MAD, 3 runs (24 atoms): 93 to 187 s each on 16 vCPUs (AMD EPYC, Intel Xeon).", "a film's r²SCAN+rVV10 relaxation in VASP, with steps from PET-MAD, 3 runs (24 atoms): 337 to 501 s each on 16 vCPUs (AMD EPYC).", "relaxations with the learned potential PET-MAD, 2 runs (24 atoms): 16 to 20 s each on 8 vCPUs (AMD EPYC).", "a film's single points in VASP, in r²SCAN+rVV10, r²SCAN, PBEsol and the LDA, with Bader's charges by critic2 (24 atoms): 634 s on 16 vCPUs (AMD EPYC).", "a film's one-shot HSE06 single point in VASP, after one in r²SCAN+rVV10 (24 atoms): 828 s on 16 vCPUs (AMD EPYC).", "a crystal's single points in VASP, in r²SCAN+rVV10, r²SCAN, PBEsol and the LDA, with Bader's charges by critic2, 3 runs (4 atoms): 149 to 286 s each on 8 vCPUs (AMD EPYC).", "a crystal's one-shot HSE06 single point in VASP, after one in r²SCAN+rVV10, 3 runs (4 atoms): 294 to 373 s each on 8 vCPUs (AMD EPYC)."]}